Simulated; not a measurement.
{"reaction": "Cr(CO)5(PEt3) → Cr(CO)4(PEt3) + CO", "what": "Loss of CO from pentacarbonyl(triethylphosphine)chromium as a neutral molecule, in the gas", "ligands": {"CO": "carbonyl", "PEt3": "triethylphosphine"}, "about": "Each species is calculated as one uncharged molecule in vacuum, in its lowest form found, whatever its form in a real solid, liquid or vapour. Molecules are chosen to fill series, and some have never been made.", "series": ["Loss of CO from M(CO)5(PEt3) as a neutral molecule, in the gas", "Loss of CO from Cr(CO)5Z (Z neutral) as a neutral molecule, in the gas"], "method": {"program": "The DFT code, in Gaussian basis sets, with all electrons and scalar relativity (X2C).", "structures": "Shapes, conformers and spins were searched with the learned potential OrbMol-v2. The lowest few of each spin were then relaxed in PBE0-D3(BJ), which also gave the harmonic vibrations. That used x2c-TZVPPall on C and H, and the energies' basis on other atoms.", "energies": "Single points on those structures, each with a search for lower electronic states, in x2c-TZVPPall (quadruple zeta from K on) with added diffuse functions, and with no counterpoise correction. Open shells are unrestricted, and so is a singlet where that lowers it. Each species has the spin that is lowest in ωB97M-V, which is the main method. ωB97M(2) is a double hybrid. Its second-order term can fail badly for a partly filled d shell, above all in the first row.", "CCSD(T)": "On restricted Hartree–Fock orbitals, in x2c-TZVPPall, plus MP2's change on going to x2c-QZVPPall with added diffuse functions. Hf to Hg instead have cc-pwCVTZ-PP and cc-pwCVQZ-PP, with core potentials. The valence is correlated, with any shells just under it, and the rest is frozen. It isn't extrapolated to a complete basis.", "thermal_terms": "An ideal gas at 1 bar, of rigid rotors with PBE0-D3(BJ)'s unscaled harmonic vibrations. The entropy of modes under about 100 cm⁻¹ is damped by Grimme's formula. Only one conformer counts, so entropies and free energies of floppy molecules are rough. All the methods share these terms, and the spin–orbit shift.", "charges_and_bond_orders": "Intrinsic charges and spin populations come from the DFT code's own form of intrinsic atomic orbitals, and bond orders are Wiberg–Mayer indices in similar orbitals.", "spin_orbit_coupling": "Only degenerate radicals' first-order lowering is counted, from their PBE0 orbitals, or for a free atom from the DFT code's built-in PBE atom."}, "check_against_measurements": "On 25 measured binding enthalpies of neutral ligands (mostly CO on transition metals, and amines and ethers on group 13), ωB97M-V is off by a mean of 13 kJ/mol (12%), and misses the marks that were set beforehand. Its changes between like molecules are 52% off, and 23 of the 27 clear ones have the right sign. The other methods' mean errors are PBE0-D3(BJ) 14% (a miss), r²SCAN-D4 17% (a miss), ωB97M(2) 27% (a miss), CCSD(T) 9.9% on 18. CCSD(T)'s leaves out 2 cases with a free Cu atom or opposed spins, withheld by a rule made after this check showed that such values can be far off.", "check_of_the_search": "Of 139 random reactions that were searched again, with 2.5 times the effort and other random starts, 0 of 263 species and 2 of 32 saddles came out over 4 kJ/mol lower. The largest fall in a barrier was 41 kJ/mol (13%). The reaction enthalpies moved by a mean of 0.1 kJ/mol (0.04%). That leaves out 1 whose repeat hadn't ended.", "doubts": ["Some of these results are doubtful; see the notes after them."], "products_less_reactants": {"enthalpy_at_298_K_kJ_per_mol": {"ωB97M-V": 169.4, "PBE0-D3(BJ)": 191.6, "r²SCAN-D4": 196.8, "ωB97M(2)": 195.4, "CCSD(T)": 182.8}, "agreement": "The 5 values agree on its sign. They span 27 kJ/mol, or 16% of ωB97M-V's.", "its_parts_kJ_per_mol": {"ωB97M-V electronic energy": 177.6, "spin–orbit shift": 0.0, "PBE0-D3(BJ) zero-point energy": -12.2, "heating to 298 K": 4.0}, "PBE0-D3(BJ)_entropy_at_298_K_J_per_mol_K": 175, "ωB97M-V_Gibbs_energy_at_1_bar_kJ_per_mol": {"298 K": 117, "500 K": 82, "700 K": 48}, "D3(BJ)_dispersion's_part_of_PBE0's_value_kJ_per_mol": 17.1}, "the_broken_bond_in_PBE0-D3(BJ)": {"ligand": "CO", "distances_Å": {"Cr–C": 1.873}, "bond_order": 0.81, "relaxed_force_constant_N_per_m": 260, "ligand's_intrinsic_charge_e": -0.13, "ligand's_Bader_charge_e": -0.27, "electronic_energy_to_part_the_unrelaxed_fragments_kJ_per_mol": 213, "their_relaxation_afterwards_kJ_per_mol": {"the rest": -11, "the ligand": -2}}, "ceilings_on_the_rate": {"method": "A rough ceiling, as no path was searched: the equilibrium constant, times the rate at which the two products would rejoin if every collision of hard spheres 5 Å across did so, and at most kT/h. A barrier to rejoining, a change of spin or the need to line up makes the real rate lower, perhaps by powers of ten. It's the forward rate alone, in the high-pressure limit, so a small molecule at a reactor's pressure can be far slower, and a surface far faster. The rates aren't checked against measurements, and an error of 10 kJ/mol changes one 8-fold at 300 °C. The methods share their entropies, whose error can be tenfold too, and isn't in the spread.", "200 °C": {"log10_of_the_rate_per_s": {"ωB97M-V": 0.3, "PBE0-D3(BJ)": -2.2, "r²SCAN-D4": -2.7, "ωB97M(2)": -2.6, "CCSD(T)": -1.2}, "spread_across_methods_in_powers_of_ten": 3.0, "in_ωB97M-V": {"set_by": "the products' parting", "ΔH_kJ_per_mol": 169, "log10_of_the_prefactor_of_exp(−ΔH/RT)_per_s": 18.9}}, "300 °C": {"log10_of_the_rate_per_s": {"ωB97M-V": 3.5, "PBE0-D3(BJ)": 1.5, "r²SCAN-D4": 1.0, "ωB97M(2)": 1.1, "CCSD(T)": 2.3}, "spread_across_methods_in_powers_of_ten": 2.5, "in_ωB97M-V": {"set_by": "the products' parting", "ΔH_kJ_per_mol": 168, "log10_of_the_prefactor_of_exp(−ΔH/RT)_per_s": 18.8}}, "400 °C": {"log10_of_the_rate_per_s": {"ωB97M-V": 5.7, "PBE0-D3(BJ)": 4.0, "r²SCAN-D4": 3.6, "ωB97M(2)": 3.7, "CCSD(T)": 4.7}, "spread_across_methods_in_powers_of_ten": 2.1, "in_ωB97M-V": {"set_by": "the products' parting", "ΔH_kJ_per_mol": 167, "log10_of_the_prefactor_of_exp(−ΔH/RT)_per_s": 18.7}}}, "species": [{"species": "Cr(CO)5(PEt3)", "name": "pentacarbonyl(triethylphosphine)chromium", "formula": "C11H15CrO5P", "spin": "singlet", "spins_tried": ["singlet", "triplet", "quintet"], "starts_relaxed": {"by the learned potential": 46, "by DFT, until clearly higher": 4}, "in_PBE0-D3(BJ)": {"bonds_to_the_centre": [{"ligand": "CO", "count": 4, "distances_Å": {"Cr–C": 1.873}, "bond_order": 0.81, "relaxed_force_constant_N_per_m": 260, "ligand's_intrinsic_charge_e": -0.13}, {"ligand": "CO", "count": 1, "distances_Å": {"Cr–C": 1.85}, "bond_order": 0.89, "relaxed_force_constant_N_per_m": 288, "ligand's_intrinsic_charge_e": -0.1}, {"ligand": "PEt3", "count": 1, "distances_Å": {"Cr–P": 2.353}, "bond_order": 0.45, "relaxed_force_constant_N_per_m": 142, "ligand's_intrinsic_charge_e": 0.35}], "angles_degrees": {"C–Cr–C": [89, 90, 91, 179], "C–Cr–P": [89, 90, 179]}, "centre's_charge_e": {"intrinsic": 0.26, "Bader": 1.09}, "dipole_moment_D": 5.97, "highest_filled_level_eV": -6.46, "orbital_gap_eV": 5.63, "zero_point_energy_kJ_per_mol": 645.0, "entropy_at_298_K_J_per_mol_K": 642, "strongest_harmonic_infrared_bands_[cm⁻¹,km/mol]": [[704, 157], [731, 395], [2047, 3567], [2063, 935], [2158, 276]], "atoms_Å": "Cr 0.000 0.000 0.000; C 1.734 0.307 0.638; O 2.797 0.496 1.017; C 0.396 -1.817 -0.225; O 0.644 -2.924 -0.372; C -1.749 -0.285 -0.607; O -2.817 -0.443 -0.983; C 0.563 0.346 -1.728; O 0.915 0.558 -2.795; C -0.427 1.808 0.242; O -0.697 2.910 0.377; C 0.409 1.727 3.605; C -0.873 0.960 3.329; P -0.669 -0.475 2.205; C -2.293 -1.300 2.411; C -2.369 -2.693 1.809; C 0.491 -1.571 3.110; C 0.125 -1.922 4.542; H 1.149 1.104 4.110; H 0.861 2.101 2.687; H 0.208 2.586 4.247; H -1.318 0.601 4.261; H -1.615 1.612 2.858; H -3.031 -0.642 1.945; H -2.528 -1.327 3.479; H -1.665 -3.377 2.287; H -3.369 -3.109 1.935; H -2.149 -2.684 0.742; H 1.466 -1.080 3.067; H 0.592 -2.473 2.502; H -0.829 -2.448 4.600; H 0.057 -1.035 5.173; H 0.884 -2.575 4.977"}}, {"species": "Cr(CO)4(PEt3)", "name": "tetracarbonyl(triethylphosphine)chromium", "formula": "C10H15CrO4P", "spin": "singlet", "spins_tried": ["singlet", "triplet", "quintet"], "starts_relaxed": {"by the learned potential": 72, "by DFT, until clearly higher": 7}, "in_PBE0-D3(BJ)": {"bonds_to_the_centre": [{"ligand": "CO", "count": 1, "distances_Å": {"Cr–C": 1.803}, "bond_order": 1.13, "relaxed_force_constant_N_per_m": 323, "ligand's_intrinsic_charge_e": -0.17}, {"ligand": "CO", "count": 2, "distances_Å": {"Cr–C": 1.872}, "bond_order": 0.85, "relaxed_force_constant_N_per_m": 247, "ligand's_intrinsic_charge_e": -0.16}, {"ligand": "CO", "count": 1, "distances_Å": {"Cr–C": 1.848}, "bond_order": 0.94, "relaxed_force_constant_N_per_m": 277, "ligand's_intrinsic_charge_e": -0.13}, {"ligand": "PEt3", "count": 1, "distances_Å": {"Cr–P": 2.352}, "bond_order": 0.46, "relaxed_force_constant_N_per_m": 128, "ligand's_intrinsic_charge_e": 0.29}], "angles_degrees": {"C–Cr–C": [88, 89, 90, 91, 177], "C–Cr–P": [90, 91, 95, 174]}, "centre's_charge_e": {"intrinsic": 0.32, "Bader": 1.08}, "dipole_moment_D": 6.93, "highest_filled_level_eV": -6.06, "orbital_gap_eV": 3.56, "zero_point_energy_kJ_per_mol": 619.4, "entropy_at_298_K_J_per_mol_K": 619, "strongest_harmonic_infrared_bands_[cm⁻¹,km/mol]": [[2004, 924], [2022, 2040], [2043, 849], [2126, 385], [3127, 77]], "atoms_Å": "Cr 0.000 0.000 0.000; C -0.429 -0.056 1.751; O -0.720 -0.105 2.864; C -1.440 1.168 -0.255; O -2.327 1.889 -0.331; C 1.428 -1.159 0.354; O 2.287 -1.859 0.645; C 1.111 1.448 0.289; O 1.792 2.343 0.511; C -0.881 -3.628 1.504; C -0.872 -3.484 -0.009; P -1.367 -1.820 -0.592; C -1.485 -2.095 -2.404; C -1.975 -0.879 -3.173; C -3.107 -1.660 -0.038; C -4.044 -2.809 -0.366; H -0.227 -2.896 1.979; H -1.882 -3.490 1.915; H -0.538 -4.621 1.796; H -1.524 -4.227 -0.477; H 0.134 -3.655 -0.402; H -0.482 -2.380 -2.733; H -2.128 -2.960 -2.586; H -2.018 -1.089 -4.243; H -1.316 -0.020 -3.030; H -2.974 -0.577 -2.856; H -3.475 -0.722 -0.462; H -3.058 -1.489 1.041; H -5.049 -2.595 0.002; H -4.122 -2.975 -1.442; H -3.720 -3.743 0.094"}}, {"species": "CO", "name": "carbon monoxide", "formula": "CO", "smiles": "[C-]#[O+]", "spin": "singlet"}], "notes_on_the_results": {"doubts": ["The DFT code warned of Cr(CO)5(PEt3) in CCSD(T) (failed full ci check), so that method's value is less sure."]}, "run_times": ["search over shapes, conformers and spins, with the learned potential OrbMol-v2, 3 runs (2 to 33 atoms): 11 to 750 s each on 4 vCPUs (AMD EPYC, Intel Xeon).", "PBE0-D3(BJ) relaxations and vibrations, in the DFT code, 2 runs (31 to 33 atoms): 2,731 to 3,782 s each on 16 vCPUs (AMD EPYC).", "single points in four functionals, with PBE0's charges and bond orders, in the DFT code, 2 runs (31 to 33 atoms): 482 to 794 s each on 16 vCPUs (AMD EPYC).", "PBE0-D3(BJ) relaxations and vibrations, in the DFT code (2 atoms): 6 s on 4 vCPUs (AMD EPYC).", "single points in four functionals, with PBE0's charges and bond orders, in the DFT code (2 atoms): 9 s on 4 vCPUs (AMD EPYC).", "CCSD(T) in a triple-zeta basis, and MP2 in a quadruple-zeta one, in the DFT code, 2 runs (31 to 33 atoms): 120 to 155 s each on one H200.", "CCSD(T) in a triple-zeta basis, and MP2 in a quadruple-zeta one, in the DFT code (2 atoms): 3 s on 4 vCPUs (AMD EPYC).", "PBE0-D3(BJ) single points of the two unrelaxed fragments, in the DFT code (31 atoms): 53 s on 16 vCPUs (AMD EPYC)."]}